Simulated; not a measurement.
{"property": "how strain changes a hop's barrier", "host": "diamond", "formula": "C", "defect": "Bi on a site of C paired with a vacancy of C", "symbol": "Bi_C–v_C", "method": "Plane-wave PAW DFT, in a supercell of 256 sites with one k-point away from Γ, Gaussian smearing of 0.01 eV and no symmetry, at 0 K and without vibrations, dispersion or spin–orbit coupling. The starts are the lowest form and the highest saddle of the lowest path for long-range travel that a search with elastic bands had found in r²SCAN, without strain and with an older build. That path keeps the vacancy within 3.0 Å of the guest. r²SCAN relaxed the atoms to 0.005 eV/Å without strain, and to 0.01 at each strain of the series. The saddle, to twice those forces, came from a minimum-mode search that tested its curvature and order once but not its ends, and was mostly followed by relaxations across that mode and our own Newton steps along it. HSE06 and PBEsol each moved the atoms again, without strain. Each method has its own lattice and elastic constants, and its cutoff's middle is 450 eV in r²SCAN, 390 eV in HSE06 and 390 eV in PBEsol. Each relaxed cell was searched for lower electronic states. A strained one starts from the unstrained structure and magnetic order, so another form may come lower under strain. Dipoles come from the stress less the perfect supercell's, averaged over the defect's own symmetry. Charged formation energies have Kumagai and Oba's correction, with r²SCAN's static permittivity and its slope in the strain. Their dipoles take the band edge's own slope, in place of the program's estimated offset. A barrier is a plain difference of energies.", "known_error": "This kind missed its check against measurements. The main methods missed five measured migration volumes, all small, by 93% of their mean size on average. Only one was in a host with a gap, germanium, where r²SCAN has the right sign but over twice the size. No saddle's anisotropy was checked. A migration volume can depend on the supercell's size, mostly in oxides and Ge. In r²SCAN a larger supercell changed 13 of 77 migration volumes by over 10% and 0.5 Å³, with a median of 19% among those. Ten of them were among the 32 in oxides, and two among the five in Ge.", "definitions": "Strain and stress are positive in tension. The conventional cell's a lies along x and its b in the plane of x and y, and tensors are listed as xx, yy, zz, yz, xz and xy. The elastic dipole is minus the formation energy's slope in the strain, with the atoms' chemical potentials fixed. The relaxation volume is that energy's slope in the pressure, where 1 Å³ is 6.24 meV/GPa. It's the crystal's change of volume at a fixed number of sites. An atom's listed neighbours are only its nearest, and may leave out bonds that are over about a tenth longer. So these volumes and the series leave out the new site that a vacancy's atom may take elsewhere, which its formation volume and enthalpy would include. A charged defect's values depend on where its electrons go, and have the Fermi level tied to the valence band's top unless they name the conduction band. Where a strain splits either edge, dipoles and slopes take its mean. The barrier is the saddle's energy over the lowest form's, which needn't lie beside it, and leaves out the defect's formation. The migration dipole is the saddle's less the mean over the lowest form's orientations, and a positive migration volume means that pressure raises the barrier. Under biaxial strain the crystal is a film on the named plane with a free face, and under uniaxial stress a bar along the named direction with free sides, both by linear elasticity. Slopes are for the printed orientation under each equivalent plane or direction. The series takes at each sign the one that lowers the energy most, as if the defect could turn, and does so for the form and the saddle separately, so it gives the easiest copy of this hop, which needn't be enough for long-range travel. The barrier's slopes hold only while a strain splits the lowest form's orientations by less than kT.", "notes": ["In the search its energy depended noticeably on the supercell's size.", "This charge needn't be the stable one at a given Fermi level.", "The series changes the barrier by more than the margin at which the search met another saddle on this path. No such rival was strained, so at the larger strains this needn't be the barrier to travel."], "host_crystal": {"space_group": "Fd-3m", "a_b_c_Å": {"r²SCAN": [3.56, 3.56, 3.56], "HSE06": [3.545, 3.545, 3.545], "PBEsol": [3.554, 3.554, 3.554]}, "volume_per_atom_Å3": {"r²SCAN": 5.64, "HSE06": 5.57, "PBEsol": 5.61}, "bulk_modulus_GPa": {"r²SCAN": 451, "HSE06": 471, "PBEsol": 451}, "elastic_constants_in_r²SCAN_GPa": {"C11": 1113, "C12": 120, "C44": 588}, "band_gap_eV": {"r²SCAN": 4.36, "HSE06": 5.33, "PBEsol": 4.03}, "gap_under_pressure_meV_per_GPa": {"r²SCAN": 5.1, "HSE06": 5.3, "PBEsol": 5.0}}, "lowest_form": {"charge": -1, "net_spin_μB": 0, "structure_in_r²SCAN": {"point_group_within_0.04_Å": "-3m", "in_words": "One Bi lies between the sites, with 6 C at 2.12 Å. A site of C, which in the perfect crystal has 4 neighbours at a mean 1.54 Å, is empty, with 3 C at 1.75 Å from its middle. A second has the same distances.", "nearest_atoms_Å": ["Bi 0.00 0.00 0.00", "C -0.61 -1.44 1.44", "C -1.44 -0.61 -1.44", "C 0.61 1.44 -1.44", "C 1.44 0.61 1.44", "C -1.44 1.44 0.61", "C 1.44 -1.44 -0.61"]}, "Bader_charges_and_volumes_in_r²SCAN": "Bi +1.92 e and 11.4 Å³", "elastic_dipole_eV": {"r²SCAN": [39.8, 39.8, 39.8, 16.3, -16.3, 16.3], "HSE06": [40.2, 40.2, 40.2, 16.5, -16.5, 16.5], "PBEsol": [38.7, 38.7, 38.7, 15.5, -15.5, 15.5]}, "relaxation_volume_Å3": {"r²SCAN": 14.2, "HSE06": 13.7, "PBEsol": 13.7}, "relaxation_volume_with_the_Fermi_level_at_the_conduction_band_Å3": {"r²SCAN": 13.3, "HSE06": 12.8, "PBEsol": 12.9}}, "saddle": {"charge": -1, "net_spin_μB": 0, "structure_in_r²SCAN": {"point_group_within_0.04_Å": "mm2", "in_words": "One Bi lies between the sites, with 1 C at 1.84 Å, 4 C at 2.08 Å and 2 C at 2.24 Å. One C has 2 C at 1.40 Å and 1 Bi at 1.84 Å, and lies 0.68 Å from a site of C, which in the perfect crystal has 4 neighbours at a mean 1.54 Å. A site of C, which in the perfect crystal has 4 neighbours at a mean 1.54 Å, is empty, with 1 C at 1.60 Å, 2 C at 1.81 Å and 1 C at 2.01 Å from its middle. A second has the same distances.", "nearest_atoms_Å": ["C 0.00 0.00 -1.24", "Bi 0.00 0.00 0.59", "C -0.94 0.94 -1.67", "C 0.94 -0.94 -1.67", "C -1.78 -1.78 -0.68", "C 1.78 1.78 -0.68", "C 0.16 -1.92 1.38", "C 1.92 -0.16 1.38", "C -1.92 0.16 1.38", "C -0.16 1.92 1.38", "C 1.03 -1.03 2.29", "C -1.03 1.03 2.29"]}, "Bader_charges_and_volumes_in_r²SCAN": "Bi +1.97 e and 11.1 Å³; C -0.51 e and 6.5 Å³", "elastic_dipole_eV": {"r²SCAN": [39.7, 39.7, 91.9, 0.0, 0.0, -30.6], "HSE06": [39.6, 39.6, 92.7, 0.0, 0.0, -31.4], "PBEsol": [38.9, 38.9, 87.9, 0.0, 0.0, -29.6]}, "relaxation_volume_Å3": {"r²SCAN": 20.3, "HSE06": 19.5, "PBEsol": 19.6}, "relaxation_volume_with_the_Fermi_level_at_the_conduction_band_Å3": {"r²SCAN": 19.5, "HSE06": 18.6, "PBEsol": 18.8}}, "hop": {"largest_moves_between_its_ends": "Bi by (1.0, 1.0, 0.0) Å and C by (-0.9, -0.9, 0.0) Å", "barrier_eV": {"r²SCAN": 10.46, "HSE06": 10.89, "PBEsol": 10.04}, "migration_dipole_eV": {"r²SCAN": [-0.1, -0.1, 52.1, 0.0, 0.0, -30.6], "HSE06": [-0.6, -0.6, 52.4, 0.0, 0.0, -31.4], "PBEsol": [0.2, 0.2, 49.2, 0.0, 0.0, -29.6]}, "migration_volume_Å3": {"r²SCAN": 6.1, "HSE06": 5.8, "PBEsol": 5.9}, "slopes_of_the_barrier": {"meV_per_%_of_biaxial_strain": {"(0 0 1)": {"r²SCAN": 114, "HSE06": 138, "PBEsol": 124}, "(0 1 0), (1 0 0)": {"r²SCAN": -520, "HSE06": -520, "PBEsol": -493}}, "meV_per_%_of_strain_under_uniaxial_stress": {"[1 1 0]": {"r²SCAN": 367, "HSE06": 385, "PBEsol": 361}, "[1 -1 0]": {"r²SCAN": -254, "HSE06": -248, "PBEsol": -238}, "[1 0 -1], [0 1 1], [1 0 1], [0 1 -1]": {"r²SCAN": -256, "HSE06": -257, "PBEsol": -244}}}, "classical_rates_with_an_assumed_prefactor_of_1e13_per_s": {"at_400_°C": {"log10_of_hops_per_s": {"r²SCAN": -65.3, "HSE06": -68.6, "PBEsol": -62.2}, "factor_at_1_GPa_of_pressure": {"r²SCAN": 0.52, "HSE06": 0.54, "PBEsol": 0.53}, "range_of_the_methods_in_decades": 6.4}, "at_1000_°C": {"log10_of_hops_per_s": {"r²SCAN": -28.4, "HSE06": -30.1, "PBEsol": -26.8}, "factor_at_1_GPa_of_pressure": {"r²SCAN": 0.71, "HSE06": 0.72, "PBEsol": 0.72}, "range_of_the_methods_in_decades": 3.4}}}, "agreement_of_the_methods": "Each of the defect's volumes and slopes has 3 methods. Of the 10 that aren't close to zero, they agree on every sign, and their range is a median 5% of the largest size.", "series_in_r²SCAN": {"hydrostatic_pressure": {"volume_change_%": [-1.5, 0.0, 1.5], "pressure_GPa": [6.97, 0.0, -6.56], "lowest_form": {"mean_distance_from_Bi_to_its_6_nearest_C_Å": [2.11, 2.12, 2.131], "mean_distance_from_an_empty_site_of_C_to_its_neighbours_less_any_that_has_left_its_site_Å": [1.744, 1.753, 1.762]}, "saddle": {"mean_distance_from_Bi_to_its_1_nearest_C_Å": [1.83, 1.837, 1.845], "mean_distance_from_an_empty_site_of_C_to_its_neighbours_less_any_that_has_left_its_site_Å": [1.799, 1.809, 1.82]}, "barrier_eV": [10.722, 10.462, 10.204]}, "biaxial_strain_on_(0 0 1)_unless_another_is_named": {"strain_%": [-2.0, -1.0, 0.0, 1.0, 2.0], "stress_GPa": [-26.07, -12.54, 0.0, 11.62, 22.38], "volume_change_per_unit_strain": 1.78, "lowest_form": {"mean_distance_from_Bi_to_its_6_nearest_C_Å": [2.096, 2.108, 2.12, 2.133, 2.145], "mean_distance_from_an_empty_site_of_C_to_its_neighbours_less_any_that_has_left_its_site_Å": [1.732, 1.742, 1.753, 1.764, 1.775]}, "saddle": {"plane": ["(0 0 1)", "(0 0 1)", null, "(0 1 0)", "(0 1 0)"], "mean_distance_from_Bi_to_its_1_nearest_C_Å": [1.824, 1.83, 1.837, 1.847, 1.858], "mean_distance_from_an_empty_site_of_C_to_its_neighbours_less_any_that_has_left_its_site_Å": [1.787, 1.798, 1.809, 1.823, 1.836]}, "barrier_eV": [10.19, 10.337, 10.462, 9.945, 9.43]}, "uniaxial_stress_along_[1 1 0]_unless_another_is_named": {"strain_%": [-1.0, 0.0, 1.0], "stress_GPa": [-12.3, 0.0, 11.54], "volume_change_per_unit_strain": 0.88, "lowest_form": {"direction": ["[1 -1 0]", null, "[1 1 0]"], "mean_distance_from_Bi_to_its_6_nearest_C_Å": [2.114, 2.12, 2.126], "mean_distance_from_an_empty_site_of_C_to_its_neighbours_less_any_that_has_left_its_site_Å": [1.751, 1.753, 1.761]}, "saddle": {"direction": ["[1 1 0]", null, "[1 0 -1]"], "mean_distance_from_Bi_to_its_1_nearest_C_Å": [1.835, 1.837, 1.842], "mean_distance_from_an_empty_site_of_C_to_its_neighbours_less_any_that_has_left_its_site_Å": [1.804, 1.809, 1.816]}, "barrier_eV": [10.251, 10.462, 10.369]}}, "run_times": ["r²SCAN relaxation and search for lower states of the perfect supercell, in the DFT code (256 atoms): 114 s on 8 vCPUs (AMD EPYC).", "r²SCAN relaxation and search for lower states, in the DFT code (255 atoms): 140 s on 8 vCPUs (AMD EPYC).", "r²SCAN relaxations and searches for lower states under strain of the perfect supercell, in the DFT code, 6 runs (256 atoms): 117 to 241 s each on 8 vCPUs (AMD EPYC).", "r²SCAN relaxations and searches for lower states under strain, in the DFT code (255 atoms): 787 s on 8 vCPUs (AMD EPYC 9755).", "r²SCAN saddle search and search for lower states, in the DFT code (255 atoms): 634 s on 8 vCPUs (AMD EPYC).", "r²SCAN saddle searches and searches for lower states under strain, in the DFT code (255 atoms): 5,188 s on 8 vCPUs (Intel Xeon).", "HSE06 relaxation and search for lower states of the perfect supercell, in the DFT code (256 atoms): 571 s on 8 vCPUs (AMD EPYC).", "HSE06 relaxation and search for lower states, in the DFT code (255 atoms): 34 s on one H100.", "HSE06 saddle search and search for lower states, in the DFT code (255 atoms): 68 s on one H100.", "PBEsol relaxation and search for lower states of the perfect supercell, in the DFT code (256 atoms): 39 s on 8 vCPUs (AMD EPYC).", "PBEsol relaxation and search for lower states, in the DFT code (255 atoms): 49 s on 8 vCPUs (AMD EPYC).", "PBEsol saddle search and search for lower states, in the DFT code (255 atoms): 79 s on 8 vCPUs (AMD EPYC)."]}